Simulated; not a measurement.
{"formula": "LiRu2O4", "space_group": "Pnma", "property": "magnetic moments under pressure", "method": {"name": "r²SCAN, from cells of slightly less and more volume with the shape and atoms relaxed, at 0 K", "program": "dft", "known_error": "In our tests of r²SCAN on three strongly magnetic metals, the net moment's fall with pressure was within 12% of the measured one in two of them, but three times too small in YFe₂, and in 29 crystals whose d ln m/d ln V was 1 or more, another meta-GGA found no magnetic order in half, and typically differed by a factor of two in the rest."}, "notes": ["The remaining notes are on the crystal's structure and ground state.", "Without a U, r²SCAN can turn an insulating oxide or halide with moments into a metal.", "r²SCAN can give a metal moments that are too large, or that the real one lacks, and can choose the wrong order."], "caution": "Some of these results are doubtful; see the notes after them.", "values": {"log_moment_slope_with_log_volume": null, "hydrostatic_bulk_modulus_GPa": 131}, "structure": {"cell": {"a": 9.257, "b": 2.752, "c": 11.114}, "sites": [["Li", "4c", 0.2508, 0.25, 0.1061], ["Ru", "4c", 0.0602, 0.25, 0.3812], ["Ru", "4c", 0.0836, 0.25, 0.8931], ["O", "4c", 0.0931, 0.25, 0.5633], ["O", "4c", 0.2913, 0.25, 0.8401], ["O", "4c", 0.3828, 0.25, 0.5296], ["O", "4c", 0.4736, 0.25, 0.277]], "relaxed_in": "r²SCAN", "starting_structure": "a calculated one from the Materials Project"}, "ground_state": {"method": "r²SCAN", "program": "dft", "energy_above_hull_meV_per_atom": 74, "magnetic_order": "antiferromagnetic", "kind_of_order_is_decided_in_this_method": false}, "notes_on_the_results": {"notes": ["With 2% less and more volume (steps of 0.02 in ln V), and the shape and atoms relaxed, in the same magnetic order, the pressure changes by +2.61 and −2.62 GPa, which is a bulk modulus of 131 GPa. Each 1% of volume changes a by 0.25%, b by 0.37% and c by 0.38%.", "The integral of the spin density's size, which is 0.15 μB per atom, changes by −2.84% when squeezed and by +6.30% when stretched. Those make no single slope, as where the spin state changes. The squeezed side alone gives a d ln m/d ln V of 1.42 and the stretched side 3.15, and neither counts as a result.", "Its elastic constants didn't settle whether the structure is mechanically stable, and these results are for it with its symmetry kept.", "The remaining notes are on the crystal's structure and ground state.", "Another structure of this formula, one built by analogy with a form of LiFe₂O₄, in space group P6_3mc, lies 46 meV per atom below the crystal.", "The magnetic order is undecided, since the lowest states are too close to rank with confidence.", "The ground state leaves out spin–orbit coupling, which is strong on Ru, and can change or remove the moments, and with them the order and any gap."]}, "run_times": {"this_property": ["r²SCAN relaxation in a fixed cell, 8 runs (28 atoms, 312 k-points, spin-polarised): from 64 s (3 steps) to 7.3 min (6 steps) on 16 vCPUs, summing to 21 min."]}}